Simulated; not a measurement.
{"formula": "Hf6Si2B", "space_group": "P-62m", "property": "orbital make-up of the electronic states", "method": {"name": "r²SCAN, with Löwdin's projections of the states", "program": "our DFT code", "known_error": "In our tests on 61 crystals, our DFT code and VASP agreed within 0.05 eV on a centre and 1 point on a share nine times in ten, but another choice of orbitals often changes a share by 10 to 60% of itself, and typically moves a centre by 0.1 eV, or by 0.3 for an early metal's d and 0.7 for a metal's p."}, "notes": ["Our DFT code projects the states on free atoms' orbitals, made orthogonal by Löwdin's method, and our own script averages over energy, so counts and shares are approximate.", "A shell's centre is the mean energy of the middle 80% of its filled states, over all its element's atoms, and its marks are the means around their 10% and 90% points. Its count includes its share of the bonds, so a formally empty shell has one too.", "Energies are from the Fermi level, and states are counted down to −17 eV. A shell may have gaps between its marks, so its centre is a mean and needn't be a level. Weight in a distant band can pull a mark far out, and the centre too.", "Densities of states are of both spins, and are converged to about 5%, except beside narrow peaks and in dips. Those at the Fermi level are averaged over about 0.1 eV, so beside a steep edge they take in its tail.", "The rest of the states lies in shells that aren't named, such as most elements' outer s, or in no orbital, as between the atoms. Most metals' empty p shells aren't projected on, so their neighbours' counts and shares take in part of that weight.", "These states are calculated without spin–orbit coupling, which would split Hf 5d."], "values": {"filled_shells": {"Hf 5d": {"electrons_per_atom": 3.1, "centre_eV": -1.74, "lower_mark_eV": -5.5, "upper_mark_eV": -0.3}, "Si 3p": {"electrons_per_atom": 3.0, "centre_eV": -2.8, "lower_mark_eV": -4.8, "upper_mark_eV": -1.0}, "B 2p": {"electrons_per_atom": 2.6, "centre_eV": -2.37, "lower_mark_eV": -4.4, "upper_mark_eV": -0.8}}, "states_at_the_fermi_level_per_eV_per_atom": 0.44, "mean_states_per_eV_per_atom_in_ranges_from_the_fermi_level": {"−1.5 to 0 eV": 0.9, "−0.3 to 0 eV": 0.81, "0 to 0.3 eV": 0.34, "0 to 1.5 eV": 0.43}, "shares_at_the_fermi_level_percent": {"Hf 5d": 86, "Si 3p": 6, "B 2p": 2, "the rest": 6}, "states_at_the_fermi_level_per_eV_per_atom_of_its_element": {"Hf 5d": 0.57, "Si 3p": 0.11, "B 2p": 0.08}}, "structure": {"cell": {"a": 7.233, "c": 3.543}, "sites": [["Hf", "3f", 0.2402, 0, 0], ["Hf", "3g", 0.5937, 0, 0.5], ["Si", "2c", "1/3", "2/3", 0], ["B", "1b", 0, 0, 0.5]], "relaxed_in": "r²SCAN", "starting_structure": "a calculated one from the Alexandria database"}, "ground_state": {"method": "r²SCAN", "program": "our DFT code", "energy_above_hull_meV_per_atom": 58, "magnetic_order": "none"}, "notes_on_the_results": {"notes": ["Within 1.5 eV of the Fermi level the density of states, per eV and atom and averaged over about 0.1 eV, is highest (1.42) at −0.50 eV. It stays above half of that from −1.13 to −0.12 eV. Within 1.5 eV of the Fermi level it is lowest (0.24) at −1.40 eV."]}, "run_times": {"this_property": ["Our DFT code, r²SCAN single point with density of states (9 atoms, 360 k-points, 2,299-point k-mesh for the density of states): 19 s on 16 vCPUs (AMD EPYC)."]}}